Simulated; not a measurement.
{"formula": "Ca2ZnIn8", "space_group": "P4/mmm", "property": "relaxed structure and formation energy", "method": {"name": "r²SCAN", "program": "dft", "known_error": "On alloys and other crystals with few anions or none in our tests, it missed measured formation enthalpies by 0.05 eV per atom and volumes by 1.5% on average. Its competing phases and elements may have used any of our builds. Put on one zero, their energies agreed within 0.13 meV per atom in nine of ten, but about one magnetic run in fifty ended in another state."}, "notes": ["A learned potential took the relaxation's first steps, and DFT finished it. No distortion of lower symmetry was looked for, except any that an order of spins or orbitals brings, so the crystal may be unstable against one.", "The hull is built from a list of measured and predicted phases of these elements, in the same method. Most of those were relaxed by a learned potential and then loosely by DFT, which in a few left the potential's cell as it was.", "The states at the Fermi level are averaged over about 0.1 eV.", "A label such as In1 counts that element's sites, in the structure's order.", "The formation energy is relative to fcc Ca, hcp Zn and tetragonal In.", "Our list of phases has no other structure of this formula, so none was compared."], "structure": {"cell": {"a": 4.81, "c": 11.983}, "sites": [["Ca", "2g", 0, 0, 0.3121], ["Zn", "1a", 0, 0, 0], ["In", "2e", 0, 0.5, 0.5], ["In", "2h", 0.5, 0.5, 0.3046], ["In", "4i", 0, 0.5, 0.1279]], "relaxed_in": "r²SCAN", "before_relaxation": {"source": "a calculated one from the Alexandria database", "space_group": "P4/mmm", "cell": {"a": 4.917, "c": 11.907}, "sites": [["Ca", "2g", 0, 0, 0.3119], ["Zn", "1a", 0, 0, 0], ["In", "2e", 0, 0.5, 0.5], ["In", "2h", 0.5, 0.5, 0.3025], ["In", "4i", 0, 0.5, 0.1286]]}}, "values": {"formation_energy_eV_per_atom": -0.296, "energy_above_hull_meV_per_atom": 42, "cohesive_energy_eV_per_atom": 2.55, "band_gap_eV": 0.0, "states_at_fermi_level_per_eV_per_atom": 0.42, "unenhanced_sommerfeld_coefficient_mJ_per_K2_per_mol_of_atoms": 0.99, "density_g_per_cm3": 6.37, "volume_Å3_per_atom": 25.2, "magnetic_order": "none", "dimensions_of_bonding": 3, "is_polar": false, "nearest_neighbours_Å": {"Zn–In": 2.85, "In–In": 3.06, "Ca–In": 3.26}, "neighbours": {"Ca": "12 In (4 at 3.26, 4 at 3.29 and 4 at 3.40 Å)", "Zn": "8 In at 2.85 Å [cube]", "In1": "4 Ca at 3.29 Å and 8 In (4 at 3.36 and 4 at 3.40 Å) [cuboctahedron]", "In2": "8 In (4 at 3.20 and 4 at 3.36 Å) and 4 Ca at 3.40 Å [cuboctahedron]", "In3": "2 Zn at 2.85 Å, 7 In (1 at 3.06, 2 at 3.20 and 4 at 3.40 Å) and 2 Ca at 3.26 Å"}, "shortest_distances_of_other_pairs_Å": {"Ca–Zn": 3.74}, "lowest_mixture_of_other_formulas": [{"formula": "CaIn2", "space_group": "P6_3/mmc", "share_of_atoms": 0.524, "formation_energy_eV_per_atom": -0.594, "structure_is_from": "the Materials Project"}, {"formula": "In", "space_group": "Cmce", "share_of_atoms": 0.378, "formation_energy_eV_per_atom": -0.019, "lies_below_the_elements_reference": true, "structure_is_by_analogy": true}, {"formula": "Ca4Zn51", "space_group": "R-3", "share_of_atoms": 0.098, "formation_energy_eV_per_atom": -0.196, "structure_is_from": "the Materials Project"}], "energy_above_that_mixture_meV_per_atom": 42}, "notes_on_the_results": {"notes": ["No moments survive from a start with parallel spins."]}, "run_times": {"relaxation_and_ground_state": ["The learned potential PET-MAD, first guess at the structure, which DFT may not use (11 atoms): 17 s on 4 vCPUs (AMD EPYC).", "r²SCAN single point, 4 runs (11 atoms): from 12 s (128 k-points, light settings) to 22 s (128 k-points, spin-polarised, light settings) on 4 vCPUs (AMD EPYC), summing to 66 s.", "r²SCAN relaxation, 2 runs (11 atoms): 10 s (128 k-points, 5 steps) and 13 s (300 k-points, 4 steps) on 16 vCPUs (AMD EPYC).", "r²SCAN single point with band energies (11 atoms, 192 k-points, bands at 104 k-points): 13 s on 16 vCPUs (AMD EPYC).", "Together these used 15 vCPU-minutes."]}}